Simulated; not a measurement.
{"formula": "BeCdGe2As4", "space_group": "I-4", "property": "piezoelectric response", "method": {"name": "r²SCAN, from the Berry phases and stresses of strained cells, the Born charges and the vibrations at Γ, at 0 K", "program": "dft", "known_error": "In our tests of r²SCAN on three crystals like wurtzite, d₃₃ was 2 to 20% from the measured one, and a soft crystal's coefficients, or those whose electrons' and atoms' parts largely cancel, can be much further off."}, "notes": ["The coefficients are the independent ones of one domain, in Voigt's notation, with x along a and y in the plane of a and b. e is for a held strain, and d for a free crystal. Both change sign in the inverted crystal."], "caution": "Some of these results are doubtful; see the notes after them.", "structure": {"cell": {"a": 5.66, "c": 11.203}, "sites": [["Be", "2a", 0, 0, 0], ["Cd", "2c", 0, 0.5, 0.25], ["Ge", "2b", 0, 0, 0.5], ["Ge", "2d", 0, 0.5, 0.75], ["As", "8g", 0.2254, 0.2497, 0.8849]], "relaxed_in": "r²SCAN", "starting_structure": "a calculated one from the Open Quantum Materials Database"}, "values": {"largest_longitudinal_e_C_per_m2": 0.13, "largest_longitudinal_d_pC_per_N": 1.3, "largest_shear_d_pC_per_N": 3.6, "size_of_hydrostatic_d_pC_per_N": 0.0, "largest_longitudinal_g_mV_m_per_N": 10.0, "largest_thickness_coupling_k2_percent": 0.1, "largest_shear_thickness_coupling_k2_percent": 0.2, "largest_clamped_film_e31f_C_per_m2": 0.17, "largest_harvesting_figure_GPa": 0.23, "e_C_per_m2": {"e14": 0.08, "e15": 0.02, "e31": 0.05, "e36": 0.17}, "d_pC_per_N": {"d14": 1.5, "d15": 0.4, "d31": 0.9, "d36": 3.2}, "elastic_constants_GPa": {"C11": 107, "C12": 48.0, "C13": 49.1, "C33": 108, "C44": 53.0, "C66": 51.7, "C16": 0.4}}, "ground_state": {"method": "r²SCAN", "program": "dft", "energy_above_hull_meV_per_atom": 39, "magnetic_order": "none"}, "notes_on_the_results": {"notes": ["The longitudinal e is largest in size along (x, y, z) = (0.66, 0.49, 0.58), at +0.13 C/m². Of that, +0.70 comes from the electrons with the atoms held, and −0.57 from the atoms' shifts.", "A plate's most nearly longitudinal thickness vibration has a coupling k² of up to 0.1%, with the plate's normal along (x, y, z) = (0.66, 0.47, 0.58). Along it, the static permittivity with the cell held is 14.7, and the stiffness against stretching is 137 GPa. A shear thickness vibration's k² is up to 0.2%, with the normal along (x, y, z) = (0.12, 0.70, 0.71). Its motion is along (x, y, z) = (0.99, −0.11, −0.10), with an e of 0.13 C/m² in size and a stiffness at zero field of 51.4 GPa. The static permittivity along that normal is 14.8.", "In a film that its substrate holds in the plane, the transverse coefficient e₃₁,f, which is the charge on its faces for a stretch in the plane, is up to 0.17 C/m² in size, with the film's normal along c. With that normal, e₃₁,f is −0.17 C/m² for a stretch along (x, y, z) = (−0.59, 0.81, 0.00), against +0.17 for one across that. Of the −0.17, −0.64 comes from the electrons with the atoms held, and +0.47 from the atoms' shifts. The harvesting figure e₃₁,f²/ε is up to 0.23 GPa, with the normal along c, where the film's relative permittivity is 14.9.", "In size, the largest longitudinal d is 1.3 pC/N, along (x, y, z) = (0.68, 0.45, 0.58). The largest voltage coefficient g of a plate with electrodes on its faces, which is d over the free crystal's permittivity, both along its normal, is 10.0 mV m/N, along (x, y, z) = (0.68, 0.45, 0.57). The largest shear coefficient of any cut is 3.6 pC/N in size, with the field along c, and the shear in the plane normal to the field. The crystal isn't polar, so an equal pressure on all sides gives no polarisation.", "The electrons' and the atoms' parts largely cancel, so e and the figures that follow from it are rough.", "A run warned that its k-mesh is coarse for the Berry phase, since the states at two neighbouring points overlap by only 0.79. So e and the figures that follow from it may be off, by an amount that we haven't tested.", "The remaining notes are on the crystal's structure and ground state.", "At its size, the gap in r²SCAN is typically 20 to 40% too narrow, by our tests, and can be under half the real one."]}, "run_times": {"this_property": ["r²SCAN DFPT Γ-point phonons, permittivity and Born charges with their ground state (8 atoms, 200 k-points, further k-points of its own for the field's response): 4.0 min on 4 vCPUs (AMD EPYC 9R45).", "r²SCAN single point with Berry-phase polarisation (8 atoms, 8×8×8 k-mesh): 32 s on 4 vCPUs (AMD EPYC).", "r²SCAN single point with Berry-phase polarisation, 4 runs (8 atoms, 8×8×8 k-mesh): 17 to 31 s each on 16 vCPUs (AMD EPYC), summing to 96 s.", "Together these used 44 vCPU-minutes."]}}